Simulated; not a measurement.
{"material": "A free film of cubic (fluorite, Fm-3m) CeO2 with (110) faces, 8 layers of cations thick, at its crystal's own lattice, with 1 × (O replaced by 2 F) on each face of the cell", "series": ["A free film of cubic (fluorite, Fm-3m) CeO2 with (110) faces, 8 layers of cations thick, at its crystal's own lattice, with both faces ended alike. What changes is the ending.", "A free film of cubic (fluorite, Fm-3m) CeO2 with (110) faces, 8 layers of cations thick, at its crystal's own lattice, with n × (O replaced by 2 F) on each face of the cell. What changes is the number n."], "method": "Plane-wave PAW DFT in VASP 6.6.1, with static nuclei and a 600 eV cutoff, on a neutral periodic film of Ce16O30F4 with 14 Å of vacuum and a dipole correction. It was cut from the crystal's r²SCAN+rVV10 structure (indexed on a cell of 5.427, 5.427 and 5.427 Å at 90.0°, 90.0° and 90.0°), with a face of 5.427 × 7.675 Å at 90.0°. Energies are on a 2×1 k-mesh that is shifted off Γ. Levels are on a 2×2 one with Γ, which can miss a band's edge, and so are HSE06's energies, as differences from r²SCAN+rVV10's. One-shot HSE06 is HSE06's energy and levels on r²SCAN+rVV10's orbitals, without self-consistency. There is no vibrational energy, substrate or electrode. The learned potential PET-MAD, with an electrostatic term of ours, relaxed 572 arrangements of a face on 2 cuts of the crystal, with the inside held, and then 40 whole films. With its steps, r²SCAN+rVV10 relaxed 1 structure. No larger cell was searched, and no other phase unless the film fell into it. Every atom was free, with no symmetry. The other functionals' values are single points on that structure and on its crystal's. By our own marks, a film keeps its phase if at most a twentieth of its middle layers' bonds break, as few are new, and as vectors they lie within 0.35 Å of the crystal's on average. A bond that moves by over 1.2 Å counts as broken.", "known_errors": ["We have no measured energy for this sort of ending.", "The crystals' ionisation energies in HSE06, one-shot or self-consistent, against 9 from photoemission on oxides and GaN: 7% off on average (our mark is 10%), and 3 are too large in size; the changes between them are 71% off (mark 50%), and 24 of 27 go the right way. This missed our marks.", "A search with twice the effort, from another seed, found a lower form, by over 0.02 J/m², in 3 of 34 films with an ending or moved ions that keep their phase. The largest gain was 0.09 J/m², or 8% of their mean surface energy.", "The records give the forms so found, but a film with no such start may have missed as much.", "In PBEsol, Quantum ESPRESSO's energies for each area differ from VASP's by 1.1% on average, in 82 of our bare films.", "On average over the 20 of our bare CeO2 films that had both, one-shot HSE06 differs from self-consistent HSE06 by 1.1% in the energy for each area, -0.05 eV (-0.7%) in the ionisation energy and +1.02 eV (+32.1%) in the gap."], "thickness_at_the_crystal's_density_nm": 1.53, "r²SCAN+rVV10_phase": "Of the 96 bonds that its middle has as cut, it has broken 0, and it has made 0 new. As vectors they lie 0.06 Å from the crystal's. The coordination there is 8.0. So it keeps its phase.", "energies": {"about": "The film's energy over that of its crystal and the gases, for the area of its two faces, so it's their mean. The cell takes up 4 HF and gives off 2 H2O, as free molecules at 0 K.", "surface_energy_J_per_m2": {"r²SCAN+rVV10": 0.55, "r²SCAN": 0.34, "PBEsol": 0.363, "LDA": 0.495, "one-shot HSE06": 0.272, "spread_as_percent_of_the_main_value": 51}, "the_compound's_usual_phase": "cubic (fluorite, Fm-3m)", "the_film's_energy_over_that_phase's_crystal_and_the_gases_meV_per_cation": {"r²SCAN+rVV10": 178.7, "r²SCAN": 110.6, "PBEsol": 118.1, "LDA": 161.0, "one-shot HSE06": 88.3}, "coverage": "2.40 × (O replaced by 2 F) per nm²", "energy_of_the_change_from_the_bare_film_eV": {"for": "each (O replaced by 2 F)", "r²SCAN+rVV10": -2.3, "r²SCAN": -2.279, "PBEsol": -2.056, "LDA": -2.198, "one-shot HSE06": -2.315, "methods_agree_on_the_sign": "yes"}}, "r²SCAN+rVV10_stress": {"about": "The film's stress beyond its crystal's, as the mean of its two faces. It's positive where a face would shrink, and x is along the cell's first axis.", "surface_stress_N_per_m": {"xx": -0.5, "yy": 1.86, "xy": 0.0}}, "levels_eV": {"the_top's_vacuum_over_the_bottom's": {"r²SCAN+rVV10": 0.0, "r²SCAN": 0.0, "PBEsol": 0.0, "LDA": 0.0}, "about_the_edges": "Against the vacuum beside each face. The film's own edges are its last filled and first empty levels, wherever in the film they lie. The crystal's edges are those of the bulk, placed by the mean potential at the middle layers' cations, so they leave out surface states and confinement.", "the_film's_own_edges": {"r²SCAN+rVV10": {"top": {"ionisation_energy": 7.71, "electron_affinity": 5.64}, "bottom": {"ionisation_energy": 7.71, "electron_affinity": 5.64}, "gap": 2.07}, "one-shot HSE06": {"top": {"ionisation_energy": 8.26, "electron_affinity": 3.91}, "bottom": {"ionisation_energy": 8.26, "electron_affinity": 3.9}, "gap": 4.36}}, "the_crystal's_edges": {"r²SCAN+rVV10": {"top": {"ionisation_energy": 7.84, "electron_affinity": 5.65}, "bottom": {"ionisation_energy": 7.84, "electron_affinity": 5.65}, "gap": 2.18}, "one-shot HSE06": {"top": {"ionisation_energy": 8.37, "electron_affinity": 3.93}, "bottom": {"ionisation_energy": 8.37, "electron_affinity": 3.93}, "gap": 4.44}}, "change_in_the_crystal's_ionisation_energy_from_the_bare_film_as_the_faces'_mean": {"r²SCAN+rVV10": 2.33, "one-shot HSE06": 2.33, "methods_agree_on_the_sign": "yes"}}, "r²SCAN+rVV10_structure": {"about": "Coordinations are Hoppe's effective ones, with their weighted bond lengths. An anion's charge is Bader's, with its hydrogens'. A face's anions are those down to 1.2 Å under its outer layer of cations.", "space_group_within_0.05_A": "P1", "its_cut_leaves_two_like_faces": true, "the_crystal": {"coordination": 8.0, "bond_A": 2.35, "bader_charge_e": 2.38, "anions": ["8 O on 4 cations at 2.35 Å, -1.19 e"]}, "layers_of_cations_from_the_top": {"coordination": [6.0, 7.9, 8.0, 8.0, 8.0, 8.0, 7.9, 6.0], "bond_A": [2.259, 2.343, 2.35, 2.35, 2.35, 2.35, 2.343, 2.259], "bader_charge_e": [2.4, 2.39, 2.39, 2.38, 2.38, 2.39, 2.39, 2.4]}, "spacings_between_them_A": [1.799, 1.975, 1.894, 1.939, 1.894, 1.975, 1.799], "their_changes_from_the_crystal's_percent": [-6.3, 3.0, -1.3, 1.0, -1.3, 2.9, -6.2], "each_face's_anions_and_any_foreign_ones_inside": {"top": ["1 F on 1 cation at 2.06 Å, -0.66 e", "1 F on 3 cations at 2.47 Å, -0.77 e", "3 O on 3 cations at 2.27 Å, -1.13 e"], "bottom": ["1 F on 1 cation at 2.06 Å, -0.66 e", "1 F on 3 cations at 2.47 Å, -0.77 e", "3 O on 3 cations at 2.27 Å, -1.13 e"]}, "cell_A": [[5.427, 0.0, 0.0], [0.0, 7.675, 0.0], [0.0, 0.0, 31.5]], "fractional_positions": {"F": "0.5045 0.7425 0.7783; 0.2405 0.4924 0.7171; 0.2511 0.7430 0.2829; 0.9868 0.9918 0.2217", "Ce": "0.5129 0.7591 0.7131; 0.5140 0.2403 0.7083; 0.0068 0.9986 0.6544; 0.9898 0.5010 0.6528; 0.4971 0.7502 0.5915; 0.4969 0.2493 0.5903; 0.9948 0.9992 0.5308; 0.9963 0.5004 0.5307; 0.4950 0.7507 0.4695; 0.4966 0.2488 0.4690; 0.9945 0.4996 0.4097; 0.9946 0.0001 0.4085; 0.5019 0.7511 0.3472; 0.4849 0.2487 0.3455; 0.9777 0.4905 0.2916; 0.9789 0.0092 0.2869", "O": "0.7539 0.0071 0.7119; 0.2785 0.0075 0.7102; 0.7230 0.4916 0.7078; 0.2526 0.7404 0.6544; 0.2566 0.2596 0.6528; 0.7558 0.7544 0.6519; 0.7541 0.2439 0.6504; 0.2480 0.9986 0.5927; 0.7431 0.5001 0.5919; 0.2422 0.5012 0.5908; 0.7458 0.9990 0.5903; 0.2466 0.2479 0.5307; 0.7460 0.7478 0.5306; 0.2464 0.7518 0.5304; 0.7466 0.2514 0.5301; 0.7449 0.9979 0.4699; 0.2451 0.4981 0.4697; 0.7451 0.5015 0.4694; 0.2445 0.0017 0.4692; 0.7455 0.2480 0.4097; 0.2492 0.7504 0.4092; 0.7485 0.7512 0.4081; 0.2434 0.2496 0.4073; 0.7376 0.4941 0.3497; 0.7359 0.0045 0.3479; 0.2351 0.5097 0.3471; 0.2392 0.9906 0.3457; 0.7686 0.7415 0.2922; 0.2132 0.2574 0.2898; 0.7378 0.2575 0.2881"}}, "run_times": ["a crystal's r²SCAN+rVV10 relaxation in VASP, with steps from PET-MAD (12 atoms): 352 s on 16 vCPUs (AMD EPYC).", "a search of the faces with the learned potential PET-MAD, 6 runs (48 to 50 atoms): 116 to 341 s each on 16 vCPUs (AMD EPYC, Intel Xeon).", "a film's r²SCAN+rVV10 relaxation in VASP, with steps from PET-MAD, 2 runs (48 to 50 atoms): 707 to 856 s each on 16 vCPUs (AMD EPYC, Intel Xeon).", "relaxations with the learned potential PET-MAD, 3 runs (48 to 50 atoms): 24 to 60 s each on 8 vCPUs (AMD EPYC, Intel Xeon).", "a film's single points in VASP, in r²SCAN+rVV10, r²SCAN, PBEsol and the LDA, with Bader's charges by critic2, 2 runs (48 to 50 atoms): 1,208 to 1,379 s each on 16 vCPUs (AMD EPYC).", "a film's one-shot HSE06 single point in VASP, after one in r²SCAN+rVV10, 2 runs (48 to 50 atoms): 987 to 1,220 s each on 16 vCPUs (AMD EPYC, Intel Xeon).", "a crystal's single points in VASP, in r²SCAN+rVV10, r²SCAN, PBEsol and the LDA, with Bader's charges by critic2 (12 atoms): 156 s on 8 vCPUs (AMD EPYC).", "a crystal's one-shot HSE06 single point in VASP, after one in r²SCAN+rVV10, 2 runs (12 atoms): 147 to 158 s each on 8 vCPUs (AMD EPYC).", "a crystal's single points in VASP, in r²SCAN+rVV10, r²SCAN, PBEsol and the LDA, with Bader's charges by critic2 (12 atoms): 230 s on 16 vCPUs (AMD EPYC).", "a film's HSE06 single point in VASP, after one in r²SCAN+rVV10 (48 atoms): 6,214 s on 32 vCPUs (Intel Xeon).", "a crystal's HSE06 single point in VASP, after one in r²SCAN+rVV10 (12 atoms): 1,293 s on 16 vCPUs (AMD EPYC).", "a molecule's r²SCAN+rVV10 relaxation in VASP, and its single points in the other functionals, 2 runs (2 to 3 atoms): 457 to 496 s each on 16 vCPUs (AMD EPYC)."]}